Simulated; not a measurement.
{"formula": "TlInPo2", "space_group": "I4/mcm", "property": "refractive index and optical absorption", "method": {"name": "r²SCAN+rVV10 by independent particles, moved to HSE06's gap, without excitons, local fields, phonons or spin–orbit coupling", "program": "dft", "known_error": "In our test on PbTe, whose gap spin–orbit coupling nearly closes, this method falsely made it a solar cell of 28% efficiency."}, "notes": ["If p, d or f levels of Tl and Po form a band edge, spin–orbit coupling mixes them, which can brighten a weak or forbidden transition, though not one that parity forbids, and can shrink the spread between polarisations.", "The onsets share the error of HSE06's gap. In our tests on 56 compounds of Tl, Pb or Bi, HSE06 without spin–orbit coupling missed the measured gap by 0.5 eV on average, and was usually too wide.", "Coordinates of k are in the reciprocal axes of the conventional cell.", "The remaining notes are on the crystal's structure and ground state.", "Rough estimates, from structures that learned potentials relaxed, put some other structures of this formula higher, and DFT didn't calculate them.", "Nearly all the compounds of Po from which the hull is built are copies of like elements' compounds, so a missing competing phase is likelier than usual.", "The ground state's two gaps alone don't show whether spin–orbit coupling has inverted the bands.", "Without spin–orbit coupling, the gap in r²SCAN+rVV10 of a compound of Pb, Bi or Po can be far wider than the real one, as it is in PbTe and Bi₂Te₃.", "With spin–orbit coupling a gap in r²SCAN+rVV10 is usually too narrow, unless the bands are inverted, so it needn't be nearer the real one than the gap without."], "caution": "Some of these results are doubtful; see the notes after them.", "structure": {"cell": {"a": 8.677, "c": 7.33}, "sites": [["Tl", "4a", 0, 0, 0.25], ["In", "4b", 0, 0.5, 0.25], ["Po", "8h", 0.1855, 0.6855, 0]], "relaxed_in": "r²SCAN+rVV10", "starting_structure": "a guess, made by putting other elements into another crystal's structure, with its cell estimated from like compounds, by learned potentials and a fit to DFT's volumes"}, "values": {"refractive_index_at_long_wavelengths": 3.93, "electronic_permittivity": 15.4, "refractive_index_at_589_nm": 4.87, "refractive_index_at_589_nm_by_polarisation": {"across c": 4.54, "along c": 5.48}, "birefringence_at_long_wavelengths": 0.144, "birefringence_at_589_nm": 0.933, "abbe_number": null, "onset_of_direct_absorption_at_1_per_μm_eV": 0.99, "onset_above_band_gap_eV": 0.54, "onset_of_direct_absorption_at_10_per_μm_eV": 1.57, "direct_absorption_at_589_nm_per_μm": 44, "efficiency_of_an_ideal_solar_cell_0.5_μm_thick_by_direct_absorption_percent": 8.7}, "ground_state": {"method": "r²SCAN+rVV10", "program": "dft", "energy_above_hull_meV_per_atom": 0, "magnetic_order": "none"}, "notes_on_the_results": {"notes": ["Spin–orbit coupling takes much of HSE06's least direct gap, so this spectrum, which lacks it, may be far from the real one.", "Every transition is moved up by 0.08 eV, which makes the least direct gap 0.61 eV, as in HSE06. The band gap in HSE06 is 0.46 eV, and without phonons nothing is absorbed between the two.", "The transition across r²SCAN+rVV10's least direct gap, at a point near k = (1, 0, 0.11), is forbidden or nearly so: its Kane energy 2|p|²/m is under 0.01 eV. The first transition at that point whose mean Kane energy is 1 eV or more lies 1.11 eV higher.", "Direct absorption that is under 1 per μm, but can still matter in a thick piece, begins at the least direct gap of 0.61 eV.", "Some polarisation reaches 1 per μm at 0.97 eV, and at 1.33 eV all of them do, a spread of 0.36 eV. By axis, it is first reached at 0.97 eV across c and 1.33 eV along c.", "Up to 8 eV, the mean ε₂, smoothed by 0.1 eV, has a peak of 24 at 2.7 eV.", "Light of 589 nm lies above the direct gap, so the index there is the real part of a complex one, which we haven't tested and which can change fast with the wavelength. The mean index doesn't rise from 656 nm to 486, where it is 5.19 and 4.41, so it has no Abbe number.", "Sunlight (AM1.5G) offers 66.8 mA/cm² above the band gap of 0.46 eV, of which a film 500 nm thick on a mirror, with no reflection at its front, absorbs 48.3 by direct transitions. With only the radiative loss of a perfect absorber with that gap, a film's efficiency would be 8.7%.", "Spin–orbit coupling, which is left out, narrows the least direct gap by 0.30 eV, and may move the onsets by as much. A solar cell's efficiency could be far from this one.", "Spin–orbit coupling may invert these bands, which would make this spectrum's edge false."]}, "run_times": {"this_property": ["HSE06 single point with band energies (8 atoms, 63 k-points, bands at 4 k-points): 25 s on 16 vCPUs (AMD EPYC).", "r²SCAN+rVV10 single point with independent-particle optics, 2 runs (8 atoms, 5×5×5 k-mesh): 40 s (1 k-point for the optics, 14 empty bands) and 6.5 min (48 empty bands, k·p interpolation between the k-points) on 4 vCPUs (Intel Xeon).", "Together these used 36 vCPU-minutes."]}}